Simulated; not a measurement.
{"formula": "PbBi2MgO6", "space_group": "R3", "property": "relaxed structure and formation energy", "method": {"name": "r²SCAN", "program": "dft", "known_error": "On oxides and halides in our tests, it missed measured formation enthalpies by 0.07 eV per atom and volumes by 1% on average. Its competing phases and elements may have used any of our builds. Put on one zero, their energies agreed within 0.13 meV per atom in nine of ten, but about one magnetic run in fifty ended in another state."}, "notes": ["A learned potential took the relaxation's first steps, and DFT finished it. No distortion of lower symmetry was looked for, except any that an order of spins or orbitals brings, so the crystal may be unstable against one.", "The values with spin–orbit coupling rest on a further run, with no atom moved. All the others leave it out. In our tests on four compounds of Pb, formation energies lay 0.12 eV per atom below measured enthalpies on average without the coupling, and 0.03 below with it.", "The hull is built from a list of measured and predicted phases of these elements, in the same method. Most of those were relaxed by a learned potential and then loosely by DFT, which in a few left the potential's cell as it was.", "Without spin–orbit coupling, which lowers free atoms of Tl, Pb, Bi and Po, the cohesive energy is too high.", "A label such as Bi1 counts that element's sites, in the structure's order.", "The formation energy is relative to fcc Pb, rhombohedral Bi, hcp Mg and O₂ molecules.", "Our list of phases has no other structure of this formula, so none was compared.", "The gap in r²SCAN is typically 20 to 30% too narrow, by our tests."], "structure": {"cell": {"a": 5.811, "c": 14.484}, "sites": [["Pb", "3a", 0, 0, 0], ["Bi", "3a", 0, 0, 0.2159], ["Bi", "3a", 0, 0, 0.7186], ["Mg", "3a", 0, 0, 0.5006], ["O", "9b", 0.0273, 0.6016, 0.7743], ["O", "9b", 0.0371, 0.4333, 0.2715]], "relaxed_in": "r²SCAN", "before_relaxation": {"source": "a calculated one from the Alexandria database", "space_group": "R3", "cell": {"a": 5.853, "c": 14.754}, "sites": [["Pb", "3a", 0, 0, 0], ["Bi", "3a", 0, 0, 0.2157], ["Bi", "3a", 0, 0, 0.7182], ["Mg", "3a", 0, 0, 0.5002], ["O", "9b", 0.0257, 0.6102, 0.7732], ["O", "9b", 0.0366, 0.4244, 0.2703]]}}, "values": {"formation_energy_eV_per_atom": -1.506, "energy_above_hull_meV_per_atom": 32, "cohesive_energy_eV_per_atom": 4.12, "band_gap_eV": 2.53, "gap_is_direct": false, "least_direct_gap_eV": 2.83, "density_g_per_cm3": 8.77, "volume_Å3_per_atom": 14.12, "magnetic_order": "none", "formation_energy_with_spin_orbit_eV_per_atom": -1.39, "band_gap_with_spin_orbit_eV": 2.5, "least_direct_gap_with_spin_orbit_eV": 2.77, "dimensions_of_bonding": 3, "is_polar": true, "nearest_neighbours_Å": {"Mg–O": 2.07, "Pb–O": 2.13, "Bi–O": 2.26}, "neighbours": {"Pb": "6 O (3 at 2.13 and 3 at 2.25 Å) [PbO₆ octahedron, angles 77 to 104°]", "Bi1": "6 O (3 at 2.26 and 3 at 2.55 Å)", "Bi2": "6 O (3 at 2.28 and 3 at 2.53 Å)", "Mg": "6 O (3 at 2.07 and 3 at 2.18 Å) [MgO₆ octahedron, angles 77 to 104°]", "O1": "1 Mg at 2.07 Å, 1 Pb at 2.25 Å and 2 Bi at 2.26 and 2.53 Å", "O2": "1 Pb at 2.13 Å, 1 Mg at 2.18 Å and 2 Bi at 2.28 and 2.55 Å"}, "shortest_distances_of_other_pairs_Å": {"Pb–Bi": 3.13, "Bi–Mg": 3.16}, "lowest_mixture_of_other_formulas": [{"formula": "Bi2O3", "space_group": "P2_1/c", "share_of_atoms": 0.375, "formation_energy_eV_per_atom": -1.284, "structure_is_from": "the Materials Project"}, {"formula": "PbMg2O4", "space_group": "Fd-3m", "share_of_atoms": 0.35, "formation_energy_eV_per_atom": -2.13, "structure_is_by_analogy": true}, {"formula": "Pb2Bi2O7", "space_group": "Fdd2", "share_of_atoms": 0.275, "formation_energy_eV_per_atom": -1.13, "structure_is_by_analogy": true}], "energy_above_that_mixture_meV_per_atom": 32}, "notes_on_the_results": {"notes": ["Through its 6 O, Pb shares a face with 1 Bi, edges with 3 Bi, and corners with 3 Bi and 6 Mg. Through its 6 O, Bi1 shares a face with 1 Pb, edges with 3 Mg, and corners with 3 Pb and 6 Bi (Bi–O–Bi 118 to 119°). Through its 6 O, Bi2 shares a face with 1 Mg, edges with 3 Pb, and corners with 6 Bi (Bi–O–Bi 118 to 119°) and 3 Mg. Through its 6 O, Mg shares a face with 1 Bi, edges with 3 Bi, and corners with 6 Pb and 3 Bi.", "No moments survive from a start with parallel spins.", "The band gap is indirect, from a point near k = (0.2, −0.05, 1.48) to Γ. The least direct gap lies at a point near k = (0.22, −0.12, 0.02). Here k is in the reciprocal axes of the conventional cell."]}, "run_times": {"relaxation_and_ground_state": ["The learned potential PET-MAD, first guess at the structure, which DFT may not use (10 atoms): 12 s on 4 vCPUs (AMD EPYC).", "r²SCAN single point, 3 runs (10 atoms): from 4 s (50 k-points) to 9 s (320 k-points) on 4 vCPUs (AMD EPYC), summing to 21 s.", "r²SCAN relaxation (10 atoms, 4×4×4 k-mesh, 7 steps): 13 s on 4 vCPUs (Intel Xeon).", "r²SCAN single point with band energies, 3 runs (10 atoms, 4×4×4 k-mesh): from 6 s (bands at 30 k-points) to 12 s (bands at 81 k-points) on 4 vCPUs (AMD EPYC), summing to 26 s.", "r²SCAN+SOC single point with band energies (10 atoms, 50 k-points, bands at 11 k-points): 10 s on 4 vCPUs (AMD EPYC).", "Together these used 5.5 vCPU-minutes."]}}